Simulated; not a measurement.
{"title": "CCl₄ breaking its C–Cl bond, on bare Nb(110)", "sort": "an etchant's dissociation", "process": "chemical etching, by neutral molecules or atoms in a vacuum, with no ions, light or solvent", "equation": "the surface + CCl₄(g) → CCl (on 4 Nb) + 3 Cl (each on 3 Nb)", "notation": "A star marks an atom that is bound to the rest of the solid, a dot a dangling bond, and (g) one molecule or atom in the gas.", "surface": "bare Nb(110).", "molecules": ["CCl₄, carbon tetrachloride"], "series": [{"series": "A molecule breaks one of its bonds on a bare surface (the surface: bare Nb(110))", "what_changes": "the etchant", "here": "CCl₄"}, {"series": "A molecule breaks one of its bonds on a bare surface (the etchant: CCl₄)", "what_changes": "the surface and its site", "here": "bare Nb(110)"}], "method": {"slab": "The slab was cut from the bulk crystal, with 4 atomic layers. The lowest 2 are held at the bulk's places. For this record DFT relaxed all but the 32 held atoms of the slab's 64 (Nb₆₄), in a periodic cell of 11.41 by 11.41 Å at 109° (1.23 nm²) that is 27.5 Å high.", "dft": "Plane-wave PAW DFT, with a cutoff of 510 eV (around which the plane waves fade out), a 3×3 mesh of k-points centred on Γ, Gaussian smearing of 0.2 eV and a dipole correction. Each gas is one molecule in a box, at the same cutoff. Structures were converged on r²SCAN+rVV10's own forces, to 0.03 eV/Å unless a doubt says otherwise, by our optimiser, in which a learned potential only chooses the next point. Each energy is then a single point with a search for lower electronic states, magnetic ones included. The values in rev-vdW-DF2 and RPBE are such single points on r²SCAN+rVV10's structures, and not those methods' own minima or saddles. RPBE has no dispersion term, so can put a state that dispersion binds, as it does a large adsorbed molecule, far too high.", "search": "Paths were searched with the potential PET-MAD (PET-MAD-S 1.6, learned from r²SCAN without spin), with D3(BJ) added. From 3 choices of reacting atoms it relaxed 80 poses with the bonds half made, tried to climb from 0 of them to saddles, and drove the bonds from 10 other starts, and found 10 paths, repeats included. The choices were of these sorts: with only Cl drawn to Nb; with Cl drawn to Nb and C to Nb. One of the lowest paths was then tried in DFT. A lower path, or another reaction altogether, may exist. Any barrier between the gas and the path's start wasn't searched for in DFT. Beside those counts, a second search from 20 new starts, with another learned potential, offered DFT no further path. The lowest product was sought from poses of the whole gas, and then by 917 relaxations in another learned potential, with the fragments set down at random sites or as in like cases' products. DFT relaxed 7 of the forms that those searches gave. The times that are listed leave out those searches' runs on the potentials.", "zero_point_terms": "They are harmonic, from the vibrations of 7 atoms at and around the reacting bonds, with all the others held."}, "known_errors": ["This sort of step hasn't been checked against measurements. Where 17 saddles from the same search were set against experiments, mostly for small molecules on silicon and metals, r²SCAN+rVV10's energy from the gas was off by 0.38 eV on average (70% of their mean size), and too low in 16. In a related check of 14 measured bonds of H, O, Cl and I atoms to metals, r²SCAN+rVV10 overbound by a mean 12% (28% in the four with a halogen), where RPBE erred by 5%.", "In a random 44 steps with a whole barrier, a harder search from another seed moved that by a mean 0.04 eV (3%), and lowered no highest saddle by over 0.05 eV, but in two it found only a barrier 0.3 or 0.5 eV (5 or 48%) higher. Of eight with a partial or stray path, it lowered one by 1.05 eV (75% of those barriers' mean). Of 11 with no barrier, it gave a saddle in one. ", "Energies are electronic ones, extrapolated to no smearing, with no zero-point, thermal or entropy terms and no spin–orbit coupling. They hold for this slab and coverage, and the slab's size wasn't varied for this case."], "doubts": ["Some of these results are doubtful; see the notes after them."], "reacting_bonds": {"mechanism_searched": "One C–Cl bond parts. The halves were drawn towards open atoms of the surface, but are free to end anywhere, or to part further.", "site_and_mechanism": "with Cl drawn to Nb and C to Nb", "bonds_to_break": ["Cl66–C65"], "pairs_that_the_search_drew_together": ["Nb49–Cl66", "Nb50–C65"]}, "outcome": "No barrier was found along this path. DFT followed it downhill to the reacted state. It starts 0.31 eV below the reactants apart, with the gas's nearest atom 3.9 Å from one of the surface's. The lowest product found with the same fragments as the path's end is CCl (on 4 Nb) + 2 Cl (each on 3 Nb) + Cl (on 4 Nb). DFT also met a lower product, in which more of the gas's bonds have parted, for a reaction energy of -14.80 eV in r²SCAN+rVV10. The lowest product found with just one bond parted gives -1.29 eV in r²SCAN+rVV10, but has a poor site or pose, and from a better one its fragments parted further as DFT relaxed them.", "values": [{"quantity": "barrier from the path's start to its end", "definition": "No saddle was found, in r²SCAN+rVV10. The other methods didn't test that.", "eV": {"r²SCAN+rVV10": 0.0}}, {"quantity": "reaction energy", "definition": "The energy of the path's end less that of the reactants apart. It's negative where the step releases energy. The product is the minimum in which this path ends, and may not be the lowest.", "eV": {"r²SCAN+rVV10": -11.49, "rev-vdW-DF2": -10.4, "RPBE": -8.82}, "agreement": "The slab's 2 methods with dispersion agree on the sign, and span 1.09 eV, or 9% of r²SCAN+rVV10's value. RPBE, without dispersion, has the same sign as r²SCAN+rVV10.", "zero_point_term_to_add_eV": {"r²SCAN+rVV10": -0.02}}, {"quantity": "reaction energy to the lowest product found", "definition": "The energy of splitting into the same fragments, to the lowest product of a separate search over sites and conformers, which a learned potential proposed and DFT relaxed. No path to that product was calculated. This case's series take this value. In it C65 is bonded to Cl67, Nb57, Nb62, Nb58 and Nb61; Cl66 is bonded to Nb52, Nb53, Nb56 and Nb49; Cl68 is bonded to Nb64, Nb61 and Nb49; Cl69 is bonded to Nb60, Nb57 and Nb56.", "eV": {"r²SCAN+rVV10": -11.58, "rev-vdW-DF2": -10.45, "RPBE": -8.9}, "agreement": "The slab's 2 methods with dispersion agree on the sign, and span 1.13 eV, or 10% of r²SCAN+rVV10's value. RPBE, without dispersion, has the same sign as r²SCAN+rVV10."}], "states": {"about": "All of these are r²SCAN+rVV10's, unless a key names another method. An atom's number is its place in the cell, and a bonded neighbour is any atom within about 1.3 times the sum of the covalent radii, which at a saddle can be a mere contact. Energies count from the surface before the step, with any arriving gas far away. Where a molecule has no bound empty level, its LUMO is a state of its box. A d band's centre is taken from 10 eV below the Fermi level to 5 eV above. The dipole is the whole cell's, and is positive where its positive end is on top.", "in_order": [{"state": "the surface before the step", "is": "a minimum", "bonded_neighbours_Å": {"Nb49": "10 Nb at 2.77 to 3.29", "Nb50": "10 Nb at 2.77 to 3.29"}, "bader_charges_e": {"Nb49": -0.11, "Nb50": -0.11}, "work_function_eV": 4.67, "d_band_centres_from_the_fermi_level_eV": {"Nb49": 0.74, "Nb50": 0.74}, "dipole_e_Å": 0.04}, {"state": "the arriving gas", "is": "a molecule of CCl₄", "lengths_Å": {"Cl66–C65": 1.77}, "bonded_neighbours_Å": {"C65": "Cl67 1.77, Cl68 1.77, Cl66 1.77, Cl69 1.77", "Cl66": "C65 1.77"}, "bader_charges_e": {"C65": 0.54, "Cl66": -0.13}, "homo_lumo_gap_eV": {"r²SCAN+rVV10": 5.31}}, {"state": "the path's start", "is": "no minimum, but the point from which DFT's free relaxation began, as the potential's search placed it", "energy_eV": -0.31, "lengths_Å": {"Cl66–C65": 1.78, "Nb49–Cl66": 4.22, "Nb50–C65": 5.02}}, {"state": "the path's end", "is": "a minimum", "energy_eV": -11.49, "lengths_Å": {"Cl66–C65": 3.5, "Nb49–Cl66": 3.43, "Nb50–C65": 2.09}, "bonded_neighbours_Å": {"Nb49": "10 Nb at 2.72 to 3.30", "Nb50": "C65 2.09, Cl66 2.57, 10 Nb at 2.80 to 3.41", "C65": "Cl67 1.77, Nb50 2.09, Nb55 2.10, Nb51 2.53, Nb54 2.54", "Cl66": "Nb61 2.53, Nb50 2.57, Nb62 2.68"}, "bader_charges_e": {"Nb49": -0.08, "Nb50": 0.52, "C65": -0.97, "Cl66": -0.71, "sum over the atoms from the gas": -3.38}, "work_function_eV": 4.67, "dipole_e_Å": 0.03, "other_bonds_since_the_reactants": "Nb50–Cl66, Nb51–C65, Nb51–Cl68, Nb52–Cl68, Nb54–C65, Nb54–Cl69, Nb55–C65, Nb56–Cl68 and 4 more formed, and C65–Cl68 and C65–Cl69 parted"}]}, "structures": {"about": "Positions in Å of the reacting groups and the atoms that hold them, with the vacuum along +z. The minima and saddles are r²SCAN+rVV10's. The slab is periodic in its plane, so two bonded atoms may be printed a cell apart.", "the path's start": "Nb49 3.80 5.37 12.88; Nb50 2.85 8.06 12.91; Nb51 1.90 10.75 12.89; Nb52 0.95 13.44 12.89; Nb54 5.71 8.07 12.89; Nb55 4.76 10.76 12.89; Nb56 3.80 13.45 12.89; Nb58 8.56 8.06 12.89; Nb59 7.61 10.75 12.89; Nb61 0.95 5.37 12.88; Nb62 0.00 8.06 12.89; C65 2.85 8.26 17.92; Cl66 2.89 7.00 16.66; Cl67 2.76 7.49 19.51; Cl68 1.43 9.29 17.67; Cl69 4.32 9.24 17.81", "the path's end": "Nb49 3.82 5.35 12.89; Nb50 2.84 8.03 12.94; Nb51 1.93 10.70 13.01; Nb52 0.84 13.52 12.94; Nb54 5.64 8.07 13.01; Nb55 4.80 10.82 12.89; Nb56 3.80 13.51 12.96; Nb58 8.65 8.00 12.94; Nb59 7.66 10.78 12.98; Nb61 0.91 5.32 12.97; Nb62 -0.03 8.09 12.94; C65 3.82 9.45 14.13; Cl66 1.48 6.94 14.83; Cl67 3.97 9.67 15.88; Cl68 2.33 12.54 14.79; Cl69 7.24 9.07 14.81"}, "notes_on_the_results": {"doubts": ["By the path's end, C65–Cl68 and C65–Cl69 parted too. The search didn't ask for that, and the energies include it."]}, "run_times": ["search for the step's paths with the learned potential PET-MAD and D3(BJ) (69 atoms): 439 s on 16 vCPUs (AMD EPYC).", "starts for a second search with the learned potential PET-MAD and D3(BJ) (69 atoms): 145 s on 8 vCPUs (Intel Xeon).", "searches for saddles and their ends with a learned potential, and not DFT (69 atoms): 5 s on one shared H100.", "r²SCAN+rVV10 relaxation, with the learned potential PET-MAD choosing the steps, 8 runs (64 to 69 atoms): 289 to 3,581 s each on 16 vCPUs (AMD EPYC 9755, Intel Xeon 6975P-C, Intel Xeon Platinum 8488C).", "r²SCAN+rVV10 single point, with a search for lower electronic states, 10 runs (64 to 69 atoms): 1,172 to 2,491 s each on 16 vCPUs (AMD EPYC 9755, Intel Xeon, Intel Xeon 6975P-C, Intel Xeon Platinum 8488C).", "r²SCAN+rVV10 relaxation of a molecule in the DFT code, with the learned potential PET-MAD choosing the steps (5 atoms): 13 s on 8 vCPUs (AMD EPYC).", "r²SCAN+rVV10 single point of a molecule in the DFT code, with a search for lower electronic states (5 atoms): 16 s on 8 vCPUs (AMD EPYC).", "r²SCAN+rVV10 search for saddles and their ends in the DFT code, with the learned potential PET-MAD choosing the steps (69 atoms): 2,369 s on 16 vCPUs (Intel Xeon).", "rev-vdW-DF2 single point, with a search for lower electronic states, 3 runs (64 to 69 atoms): 346 to 600 s each on 16 vCPUs (Intel Xeon, Intel Xeon 6975P-C).", "RPBE single point, with a search for lower electronic states, 3 runs (64 to 69 atoms): 472 to 625 s each on 16 vCPUs (Intel Xeon, Intel Xeon 6975P-C).", "rev-vdW-DF2 single point of a molecule in the DFT code, with a search for lower electronic states (5 atoms): 15 s on 8 vCPUs (AMD EPYC).", "RPBE single point of a molecule in the DFT code, with a search for lower electronic states (5 atoms): 16 s on 8 vCPUs (Intel Xeon).", "r²SCAN+rVV10 force constants by finite differences in the DFT code, 2 runs (64 to 69 atoms): 567 to 1,389 s each on 16 vCPUs (AMD EPYC, Intel Xeon).", "r²SCAN+rVV10 force constants by finite differences in the DFT code (5 atoms): 65 s on 8 vCPUs (AMD EPYC)."]}